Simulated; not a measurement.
{"material": "amorphous Ta₀.₇Y₀.₃O₂.₂ on Ge", "family": "amorphous insulators on silicon, germanium and other cubic channels", "design": {"channel": "Ge", "host": "Ta", "guest": "Y", "share": 0.3, "nitrogen": 0}, "what": "one cell of amorphous Ta₀.₇Y₀.₃O₂.₂", "formula": "Ta21Y9O66", "method": "Quenched from the melt with the learned potential PET-MAD, which also gave the vibrations, and relaxed with its cell in r²SCAN (our DFT code). The gap with vibrations is from one snapshot, so its difference from the gap at rest is noisy. A gap is at Γ. It passes over one filled level for every 20 anions, and up to as many empty ones that are spread over fewer than ten atoms. The optical permittivity is from r²SCAN in VASP.", "check_against_measurements": {"summary": "This method failed its check, against internal photoemission from one group on 12 channels and photoemission from seven groups on silicon. Between channels, a change in the insulator's conduction edge over the channel's valence edge was 0.68 eV off (root mean square), where 0.5 was allowed and predicting no change gives 0.70. A change of insulator was 0.69 eV off for electrons, against 0.64, and 0.87 for holes, against 0.92. Without silica, both were about twice as far off as predicting no change. Against internal photoemission, the conduction edges of insulators other than silica lay 0.5 eV too low on silicon, on average, and 0.5 eV too high on germanium. Barriers for holes were 0.7 eV too high on average, and Al₂O₃'s and HfO₂'s on silicon 0.9 to 2.3 eV too high. Nine of the alloy channels weren't compared, SiGe among them. The channel's gap, which the barrier for electrons subtracts, is unchecked, as are the density, the permittivity and the bonds.", "properties": {}}, "caveats": ["By our own rule, a cell is partly crystallised if its cations' strongest Bragg peak is over half a perfect crystal's. Glassy ones have 0.15 to 0.4 of it, and some lie between.", "The hybrid's gaps of these glasses can miss those of real films by about 2 eV either way. Silica's is 9.9 eV against a measured 8.9 (Afanas'ev and Stesmans, 2000)."], "quench_ps": 13.8, "partly_crystallised": false, "density_g_cm3": 6.426, "optical_permittivity_zz": 3.655, "gap_ev": {"r2scan": 4.092, "hse06": 5.148, "dielectric_dependent_pbe0": 6.133, "dielectric_dependent_pbe0_with_vibrations": 5.705}, "cations": {"Ta": {"anions_around": 5.333, "median_bond_angstrom": 1.961}, "Y": {"anions_around": 6.778, "median_bond_angstrom": 2.321}}, "largest_force_left_ev_angstrom": 0.034, "structure_from_learned_potential": {"lattice_angstrom": [[11.343, 0.0, 0.0], [0.0, 11.343, 0.0], [0.0, 0.0, 11.343]], "sites_fractional": [["Ta", 0.3602, 0.6208, 0.4931], ["O", 0.0374, 0.7785, 0.0123], ["Ta", 0.7038, 0.6516, 0.5186], ["O", 0.0964, 0.3298, 0.969], ["O", 0.3185, 0.7744, 0.464], ["O", 0.9366, 0.3476, 0.147], ["Ta", 0.7233, 0.4297, 0.77], ["Ta", 0.5347, 0.1819, 0.03], ["Ta", 0.1175, 0.1529, 0.6192], ["Ta", 0.0679, 0.0558, 0.2442], ["Ta", 0.4325, 0.5967, 0.7907], ["Y", 0.8995, 0.0273, 0.4572], ["Y", 0.2252, 0.7492, 0.2976], ["O", 0.534, 0.6097, 0.5174], ["O", 0.0554, 0.605, 0.709], ["O", 0.2729, 0.7191, 0.1053], ["O", 0.8109, 0.9581, 0.8551], ["O", 0.6595, 0.7145, 0.3606], ["Ta", 0.036, 0.1672, 0.9394], ["O", 0.0314, 0.6905, 0.2565], ["O", 0.8649, 0.7194, 0.8453], ["O", 0.2676, 0.1279, 0.7052], ["O", 0.678, 0.2362, 0.3237], ["O", 0.9538, 0.9947, 0.119], ["O", 0.0641, 0.4552, 0.2992], ["O", 0.2092, 0.7337, 0.8717], ["Ta", 0.0378, 0.7102, 0.8257], ["O", 0.6086, 0.07, 0.9207], ["O", 0.5884, 0.6248, 0.1138], ["Y", 0.569, 0.3332, 0.4736], ["O", 0.7314, 0.7599, 0.6353], ["O", 0.8538, 0.4154, 0.3884], ["O", 0.9966, 0.9164, 0.3255], ["O", 0.2161, 0.3068, 0.2814], ["O", 0.7453, 0.985, 0.341], ["Ta", 0.3482, 0.155, 0.2804], ["O", 0.8901, 0.4061, 0.7159], ["O", 0.6886, 0.2801, 0.8058], ["O", 0.7382, 0.279, 0.5702], ["O", 0.0707, 0.5626, 0.9288], ["Y", 0.7687, 0.9967, 0.0414], ["O", 0.396, 0.9511, 0.9463], ["O", 0.3343, 0.6178, 0.6625], ["O", 0.0781, 0.0146, 0.5556], ["Ta", 0.0968, 0.3463, 0.1487], ["O", 0.557, 0.4978, 0.758], ["O", 0.4359, 0.25, 0.3718], ["Ta", 0.8407, 0.8655, 0.7316], ["O", 0.6177, 0.3133, 0.0645], ["O", 0.3463, 0.4397, 0.4789], ["Y", 0.7465, 0.6712, 0.0109], ["O", 0.8214, 0.8067, 0.1299], ["O", 0.1949, 0.2534, 0.5129], ["O", 0.4938, 0.2635, 0.6478], ["O", 0.8804, 0.155, 0.9693], ["O", 0.1125, 0.0263, 0.9185], ["O", 0.9573, 0.2099, 0.5556], ["Ta", 0.2207, 0.6038, 0.0031], ["O", 0.1942, 0.4833, 0.1116], ["O", 0.7324, 0.5032, 0.5917], ["O", 0.8616, 0.6443, 0.4456], ["O", 0.1097, 0.1714, 0.1154], ["Ta", 0.9798, 0.8291, 0.1601], ["O", 0.4927, 0.7408, 0.8261], ["Y", 0.0787, 0.4249, 0.7837], ["Ta", 0.1865, 0.4063, 0.4272], ["O", 0.8241, 0.5591, 0.1941], ["O", 0.6099, 0.4636, 0.3177], ["Ta", 0.3656, 0.2544, 0.7476], ["O", 0.0515, 0.4247, 0.5339], ["O", 0.4314, 0.2302, 0.8946], ["Ta", 0.5627, 0.6134, 0.2716], ["O", 0.2023, 0.5855, 0.4199], ["Ta", 0.8838, 0.3589, 0.5475], ["Ta", 0.617, 0.081, 0.3374], ["O", 0.8079, 0.9908, 0.6237], ["O", 0.7536, 0.5027, 0.9089], ["Ta", 0.536, 0.9105, 0.8748], ["O", 0.9692, 0.1522, 0.325], ["O", 0.2705, 0.3863, 0.75], ["O", 0.6216, 0.0859, 0.1451], ["O", 0.651, 0.839, 0.9723], ["O", 0.4535, 0.0277, 0.2999], ["O", 0.4032, 0.634, 0.3076], ["Y", 0.2217, 0.8916, 0.9924], ["O", 0.0523, 0.2155, 0.7718], ["O", 0.5621, 0.9582, 0.7226], ["O", 0.2119, 0.0719, 0.3302], ["Y", 0.658, 0.1219, 0.683], ["Y", 0.7499, 0.3618, 0.201], ["Ta", 0.9289, 0.5611, 0.317], ["O", 0.3904, 0.1816, 0.1215], ["O", 0.3567, 0.5419, 0.9284], ["O", 0.1572, 0.9018, 0.1765], ["O", 0.0054, 0.8492, 0.7266], ["O", 0.5953, 0.1074, 0.4975]]}, "structure_after_r2scan": {"lattice_angstrom": [[11.254, 0.199, -0.054], [0.199, 11.537, 0.154], [-0.054, 0.154, 11.263]], "sites_fractional": [["Ta", 0.3597, 0.6128, 0.4927], ["O", 0.0311, 0.7846, 0.0059], ["Ta", 0.7049, 0.6531, 0.5162], ["O", 0.0927, 0.3255, 0.9687], ["O", 0.3129, 0.7647, 0.4652], ["O", 0.9365, 0.3477, 0.1497], ["Ta", 0.7267, 0.4352, 0.7782], ["Ta", 0.5326, 0.1894, 0.0301], ["Ta", 0.1234, 0.1548, 0.6239], ["Ta", 0.0745, 0.0467, 0.2439], ["Ta", 0.4342, 0.6094, 0.7959], ["Y", 0.9144, 0.0231, 0.4636], ["Y", 0.2183, 0.7453, 0.2991], ["O", 0.5356, 0.6043, 0.5105], ["O", 0.0442, 0.6018, 0.7087], ["O", 0.2638, 0.7069, 0.1053], ["O", 0.8037, 0.9607, 0.8532], ["O", 0.6553, 0.7137, 0.3552], ["Ta", 0.0345, 0.1644, 0.9409], ["O", 0.0268, 0.6881, 0.2528], ["O", 0.8565, 0.721, 0.846], ["O", 0.2744, 0.129, 0.7137], ["O", 0.6888, 0.24, 0.3235], ["O", 0.9494, 0.9949, 0.1238], ["O", 0.0679, 0.4532, 0.2961], ["O", 0.2048, 0.7243, 0.8676], ["Ta", 0.0305, 0.7062, 0.8233], ["O", 0.6008, 0.0755, 0.9218], ["O", 0.5835, 0.6299, 0.1107], ["Y", 0.5639, 0.3327, 0.47], ["O", 0.7265, 0.7642, 0.6275], ["O", 0.8549, 0.4191, 0.3889], ["O", 0.0098, 0.9096, 0.3294], ["O", 0.2151, 0.2969, 0.2838], ["O", 0.7542, 0.9901, 0.3519], ["Ta", 0.3526, 0.1503, 0.2793], ["O", 0.8914, 0.3985, 0.7198], ["O", 0.6854, 0.2893, 0.8102], ["O", 0.7379, 0.2862, 0.5716], ["O", 0.0657, 0.5633, 0.9336], ["Y", 0.7657, 0.9995, 0.039], ["O", 0.3877, 0.9545, 0.9411], ["O", 0.3374, 0.6121, 0.663], ["O", 0.09, 0.0163, 0.5684], ["Ta", 0.0977, 0.34, 0.148], ["O", 0.5652, 0.5165, 0.7648], ["O", 0.4451, 0.2498, 0.3558], ["Ta", 0.8282, 0.8679, 0.7298], ["O", 0.6094, 0.3192, 0.0662], ["O", 0.353, 0.4332, 0.4751], ["Y", 0.7458, 0.6737, 0.0142], ["O", 0.8195, 0.8098, 0.1292], ["O", 0.2047, 0.2492, 0.5136], ["O", 0.4942, 0.2676, 0.6486], ["O", 0.877, 0.1552, 0.9655], ["O", 0.1078, 0.0229, 0.918], ["O", 0.961, 0.2101, 0.5549], ["Ta", 0.2211, 0.5943, 0.0033], ["O", 0.1995, 0.4689, 0.1076], ["O", 0.7407, 0.5106, 0.5996], ["O", 0.8616, 0.6425, 0.4416], ["O", 0.1083, 0.1669, 0.115], ["Ta", 0.979, 0.8302, 0.1558], ["O", 0.4845, 0.7544, 0.8273], ["Y", 0.0743, 0.4242, 0.788], ["Ta", 0.1891, 0.4016, 0.4272], ["O", 0.8219, 0.5618, 0.1907], ["O", 0.6098, 0.4647, 0.3139], ["Ta", 0.3633, 0.259, 0.7457], ["O", 0.0542, 0.419, 0.5338], ["O", 0.4267, 0.2446, 0.8967], ["Ta", 0.5594, 0.6142, 0.2699], ["O", 0.2, 0.5788, 0.4217], ["Ta", 0.8834, 0.3582, 0.5496], ["Ta", 0.626, 0.0895, 0.3408], ["O", 0.8071, 0.9961, 0.6217], ["O", 0.7618, 0.5016, 0.9185], ["Ta", 0.5322, 0.917, 0.8745], ["O", 0.9787, 0.1433, 0.3275], ["O", 0.2602, 0.3855, 0.7415], ["O", 0.6266, 0.0942, 0.1476], ["O", 0.6459, 0.8439, 0.9766], ["O", 0.4658, 0.0285, 0.3065], ["O", 0.3982, 0.6324, 0.3057], ["Y", 0.2197, 0.8814, 0.9834], ["O", 0.0549, 0.2164, 0.7731], ["O", 0.5716, 0.9645, 0.7232], ["O", 0.2215, 0.0598, 0.3261], ["Y", 0.662, 0.1299, 0.6875], ["Y", 0.7464, 0.3665, 0.1967], ["Ta", 0.929, 0.5591, 0.3144], ["O", 0.387, 0.1746, 0.1183], ["O", 0.3613, 0.5389, 0.9277], ["O", 0.1588, 0.8964, 0.1685], ["O", 0.9937, 0.8443, 0.7207], ["O", 0.599, 0.12, 0.5003]]}, "run_times": ["r²SCAN and HSE06 on the channel's crystal in our DFT code (8 atoms): 44 s on 16 vCPUs (Intel Xeon).", "melt, quench and vibrations of the glass with PET-MAD, 6 runs (96 atoms): 1,650 to 1,811 s each on 4 vCPUs (AMD EPYC).", "r²SCAN relaxation of the glass in our DFT code, 6 runs (96 atoms): 253 to 549 s each on 16 vCPUs (AMD EPYC, Intel Xeon).", "levels of the glass in our DFT code, once with HSE06 and twice with dielectric-dependent PBE0, 6 runs (96 atoms): 205 to 773 s each on 16 vCPUs (AMD EPYC, Intel Xeon).", "melt and quench of the insulator on the channel with PET-MAD, 10 runs (232 atoms): 1,030 to 1,178 s each on 16 vCPUs (AMD EPYC).", "r²SCAN relaxation of the stack in our DFT code, 10 runs (232 atoms): 278 to 1,105 s each on 16 vCPUs (AMD EPYC, Intel Xeon)."]}